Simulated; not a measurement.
{"conductor": "Cu (fcc)", "boundary": "Σ13 (320)[001] symmetric tilt boundary", "disorientation_deg": 22.6, "guest": "Mg", "series": ["The resistance that guests add to the Σ13 (320)[001] symmetric tilt boundary of Cu (fcc)", "The resistance that Mg adds to conductors' grain boundaries"], "method": "Landauer transmission at zero bias between two semi-infinite perfect crystals, from plane-wave PAW DFT in our DFT code, in r²SCAN, PBEsol and LAK (the meta-GGA of Lebeda, Aschebrock and Kümmel), all on one structure. The junction's potential comes from a slab of 98 atoms, with about 15 Å or more of each crystal, k-points that span 38 Å or more, a Gaussian smearing of 0.1 eV and no search for lower electronic states. Each crystal's potential comes from a bulk run of its own. The plane waves fade out smoothly around 450 eV in r²SCAN, 360 eV in PBEsol and 570 eV in LAK. The conductance per area, G, is averaged over the electrons' energies at 300 K, with the atoms at rest, and is summed over 1,109 inequivalent k-points in r²SCAN, which the program refined. With G₁ and G₂ the perfect crystals' ballistic conductances, the specific resistance is 1/G − (1/G₁ + 1/G₂)/2, a formula that takes the arriving electrons' directions to be randomised. 1 fΩ m² is 10⁻¹⁵ Ω m². Those sizes and methods are of the cell with 4.34 guests per nm². The clean boundary has the same cutoffs, in its own repeat.", "structure_found_by": "The clean boundary is flat, ordered and at 0 K. 3,648 trials on interatomic potentials, ranked by the learned potential PET-MAD, proposed its forms. r²SCAN relaxed the best in a periodic bicrystal, whose boundaries are about 13 Å apart, and this is the lowest that ended soundly, or the simplest that ties with it. It was then set between two perfect crystals at r²SCAN's lattice, which were held at the offset of that bicrystal's grains, and r²SCAN relaxed the 19 Å between them again, in a slab with about 7 Å or more of each. At 1.45 guests per nm², a learned potential proposed the guest's sites, r²SCAN relaxed 7 of them, and the lowest sound one was taken. Each denser cell starts from that site in a smaller repeat, with no new search, so it needn't be the lowest form at its coverage, and whether it would form wasn't calculated. Every cell was relaxed as a bicrystal with guests at one of its two boundaries, whose grains could part and slide, and then between perfect crystals as the clean one was. The guests are an ordered array, and not a random one. The dilute guest had no moment over 0.1 μB, so no cell has spin.", "tests": "On 15 ordered grain boundaries in 11 conductors, 25 Å of each crystal in the slab changed the resistance by at most 0.5%. Relaxing a region about 10 Å thicker around each of those boundaries changed its resistance by at most 2%. As a second code, SIESTA with TBtrans repeated 200 of our smaller ordered boundaries in PBEsol, on the same structures and by the same formula. Of those, 95 had a guest, and 183 were drawn at random. It gave no result on 2 more. Our DFT code's whole resistance differed from SIESTA's by a median 1.3%, and by at most 20%. In seven null tests, in which the guest was the host's own atom in a shaken supercell, the resistance came within 1.5% of the clean boundary's, and our margin for a real change is twice that. Without the refined run, what the guests add in the main method moved by a median 0.2% of the clean boundary's resistance, and by at most 3%, in 51 cells of 19 cases. A null test at copper's coherent twin was then 3.6% off, so without that run the margin is 7% at a boundary that reflects under a tenth.", "lab_check": "We found no usable measurement of what a known amount of an impurity adds to a boundary's resistance. On elemental metals' clean boundaries this method missed its lab check, as in earlier studies, since real polycrystals resisted up to several times as much.", "the_dilute_site": {"about": "In r²SCAN, PBEsol and RPBE, on r²SCAN's structures, scaled to each method's lattice, at a fixed length and at 0 K. A negative energy favours the boundary over the guest's lowest site in the bulk. In 20 tests, twice the area moved such an energy by about 0.04 eV on average (3 to 6% of the mean size), and by 0.2 eV at most. The lab check above isn't of these energies.", "sort": "in place of Cu", "distance_from_the_boundary's_plane_A": 0.0, "segregation_energy_eV": {"r²SCAN": -0.72, "PBEsol": -0.75, "RPBE": -0.62}}, "by_coverage": [{"guests_per_nm2": 1.45, "guests'_spacing_along_their_rows_and_between_those_A": [8.4, 8.2], "doubts": ["Some of these results are doubtful; see the notes after them."], "results": {"r²SCAN": {"specific_resistance_fOhm_m2": 0.132, "conductance_per_fOhm_m2": 1.01, "perfect_crystal's_ballistic_conductance_per_fOhm_m2": 1.17, "percent_of_channels_reflected": 13.4, "program's_estimate_of_the_k_sum's_error_in_the_conductance_percent": 0.5}, "PBEsol": {"specific_resistance_fOhm_m2": 0.131, "conductance_per_fOhm_m2": 1.012, "perfect_crystal's_ballistic_conductance_per_fOhm_m2": 1.17, "percent_of_channels_reflected": 13.3, "program's_estimate_of_the_k_sum's_error_in_the_conductance_percent": 0.5}, "LAK": {"specific_resistance_fOhm_m2": 0.133, "conductance_per_fOhm_m2": 1.007, "perfect_crystal's_ballistic_conductance_per_fOhm_m2": 1.16, "percent_of_channels_reflected": 13.4, "program's_estimate_of_the_k_sum's_error_in_the_conductance_percent": 0.6}}, "clean_boundary's_specific_resistance_fOhm_m2": {"r²SCAN": 0.117, "PBEsol": 0.116, "LAK": 0.12}, "added_resistance_fOhm_m2": {"r²SCAN": 0.015, "PBEsol": 0.015, "LAK": 0.013}, "added_as_percent_of_the_clean": {"r²SCAN": 13, "PBEsol": 13, "LAK": 11}, "agreement": "All 3 methods with a value have it raise the resistance, by 11% to 13%.", "in_r²SCAN": {"guest's_neighbours_within_1.25_times_its_shortest_bonds_A": {"Cu": [2.71, 2.71, 2.72, 2.72, 2.72, 2.72, 2.76, 2.76, 2.76, 2.76, 2.76, 2.86, 2.86]}, "widening_over_the_clean_boundary_A": 0.09, "grains'_slide_from_the_start_A": 0.0, "largest_change_in_a_distance_under_3.5_A_from_the_start_A": 0.06, "guest's_Bader_charge_e": 1.59}, "notes_on_the_results": {"doubts": ["In r²SCAN and PBEsol and LAK this cell or the clean one lacks the second, refined self-consistent run, so their difference is less sure."]}}, {"guests_per_nm2": 4.34, "guests'_spacing_along_their_rows_and_between_those_A": [3.6, 6.4], "doubts": ["Some of these results are doubtful; see the notes after them."], "results": {"r²SCAN": {"specific_resistance_fOhm_m2": 0.162, "conductance_per_fOhm_m2": 0.9812, "perfect_crystal's_ballistic_conductance_per_fOhm_m2": 1.17, "percent_of_channels_reflected": 15.9, "program's_estimate_of_the_k_sum's_error_in_the_conductance_percent": 0.7}, "PBEsol": {"specific_resistance_fOhm_m2": 0.161, "conductance_per_fOhm_m2": 0.9832, "perfect_crystal's_ballistic_conductance_per_fOhm_m2": 1.17, "percent_of_channels_reflected": 15.8, "program's_estimate_of_the_k_sum's_error_in_the_conductance_percent": 0.6}, "LAK": {"specific_resistance_fOhm_m2": 0.158, "conductance_per_fOhm_m2": 0.9827, "perfect_crystal's_ballistic_conductance_per_fOhm_m2": 1.16, "percent_of_channels_reflected": 15.6, "program's_estimate_of_the_k_sum's_error_in_the_conductance_percent": 0.6}}, "clean_boundary's_specific_resistance_fOhm_m2": {"r²SCAN": 0.117, "PBEsol": 0.116, "LAK": 0.12}, "added_resistance_fOhm_m2": {"r²SCAN": 0.044, "PBEsol": 0.045, "LAK": 0.038}, "added_as_percent_of_the_clean": {"r²SCAN": 38, "PBEsol": 39, "LAK": 32}, "agreement": "All 3 methods with a value have it raise the resistance, by 32% to 39%.", "in_r²SCAN": {"guest's_neighbours_within_1.25_times_its_shortest_bonds_A": {"Cu": [2.69, 2.69, 2.73, 2.73, 2.73, 2.73, 2.75, 2.83, 2.83, 2.83, 2.83, 2.92, 2.92]}, "widening_over_the_clean_boundary_A": 0.23, "grains'_slide_from_the_start_A": 0.01, "largest_change_in_a_distance_under_3.5_A_from_the_start_A": 0.12, "guest's_Bader_charge_e": 1.59}, "notes_on_the_results": {"doubts": ["In r²SCAN and PBEsol and LAK this cell or the clean one lacks the second, refined self-consistent run, so their difference is less sure."]}}], "the_boundary": {"about": "In r²SCAN, for the clean boundary in the periodic bicrystal. A bond joins atoms within 3.05 Å. An atom is disturbed if its neighbours lie, as a root mean square, over a tenth of the shortest bond from their places in either grain.", "lattice_constants_A": [3.576, 3.576, 3.576], "energy_J_m2": 0.842, "excess_volume_A3_per_A2": 0.23, "repeat's_area_A2": 23.0, "the_boundary's_plane_is": "a mirror", "disturbed_atoms_per_nm2": 34.7, "net_bonds_missing_per_nm2": 13.0, "shortest_distances_A": {"bicrystal": {"Cu–Cu": 2.27}, "bulk": {"Cu–Cu": 2.53}}}, "structure_at_4.34_guests_per_nm2": {"guest's_place_among_the_atoms_between_counted_from_0": 19, "repeat_in_the_plane_A": [[3.5757, 0.0, 0.0], [1.7878, 6.4461, 0.0]], "lower_crystal": {"fills_the_heights_below_A": 3.13, "vectors_A": [[-3.5757, 0.0, 0.0], [-1.7878, -6.4461, 0.0], [0.0, 2.4793, 0.4959]], "atoms_A": [["Cu", 0.0, -0.009, 6.353]]}, "atoms_between_A": [["Cu", 1.788, 4.455, 3.38], ["Cu", 3.576, 0.486, 3.879], ["Cu", 3.576, 2.97, 4.367], ["Cu", 3.576, 5.447, 4.88], ["Cu", 1.788, 1.484, 5.36], ["Cu", 1.788, 3.963, 5.863], ["Cu", 1.788, 6.436, 6.368], ["Cu", 3.576, 2.483, 6.843], ["Cu", 3.576, 4.951, 7.381], ["Cu", 1.788, 0.983, 7.833], ["Cu", 1.788, 3.483, 8.353], ["Cu", 1.788, 5.929, 8.874], ["Cu", 3.576, 2.002, 9.277], ["Cu", 3.576, 4.457, 9.936], ["Cu", 1.788, 0.488, 10.291], ["Cu", 1.788, 2.993, 10.838], ["Cu", 1.788, 5.48, 11.44], ["Cu", 3.576, 1.515, 11.638], ["Cu", 1.788, 0.241, 12.813], ["Mg", 3.576, 3.938, 12.813], ["Cu", 3.576, 1.515, 13.988], ["Cu", 1.788, 5.48, 14.186], ["Cu", 1.788, 2.993, 14.788], ["Cu", 1.788, 0.488, 15.335], ["Cu", 3.576, 4.457, 15.69], ["Cu", 3.576, 2.002, 16.349], ["Cu", 1.788, 5.929, 16.752], ["Cu", 1.788, 3.483, 17.273], ["Cu", 1.788, 0.983, 17.793], ["Cu", 3.575, 4.951, 18.245], ["Cu", 3.575, 2.483, 18.783], ["Cu", 1.788, 6.436, 19.259], ["Cu", 1.788, 3.963, 19.763], ["Cu", 1.788, 1.484, 20.266], ["Cu", 3.576, 5.447, 20.746], ["Cu", 3.576, 2.97, 21.259], ["Cu", 3.576, 0.486, 21.747], ["Cu", 1.788, 4.455, 22.246]], "upper_crystal": {"fills_the_heights_above_A": 22.496, "vectors_A": [[3.5757, 0.0, 0.0], [1.7878, 6.4461, 0.0], [0.0, -2.4793, 0.4959]], "atoms_A": [["Cu", 0.0, -0.009, 19.273]]}}, "run_times": ["r²SCAN relaxation between two leads, in our DFT code (66 atoms): 12 s on one H200.", "r²SCAN relaxation of a bicrystal and its third vector, in our DFT code (150 atoms): 15 s on one H100.", "r²SCAN relaxation of a bicrystal and its third vector, in our DFT code (150 atoms): 89 s on 32 vCPUs (AMD EPYC 9755).", "r²SCAN relaxation between two leads, in our DFT code, 2 runs (66 to 198 atoms): 106 to 669 s each on 32 vCPUs (AMD EPYC 9755).", "r²SCAN transmission in our DFT code, 2 runs (98 to 294 atoms): 50 to 243 s each on one H100.", "PBEsol transmission in our DFT code, 2 runs (98 to 294 atoms): 50 to 251 s each on one H100.", "LAK transmission in our DFT code (294 atoms): 337 s on one H100.", "LAK transmission in our DFT code, 2 runs (98 atoms): 562 to 1,337 s each on 32 vCPUs (AMD EPYC, AMD EPYC 9755).", "r²SCAN relaxation of a bicrystal and its third vector, in our DFT code, 2 runs (50 atoms): 28 to 72 s each on 16 vCPUs (Intel Xeon, Intel Xeon 6975P-C).", "r²SCAN transmission in our DFT code (98 atoms): 1,080 s on 32 vCPUs (AMD EPYC 9755).", "PBEsol transmission in our DFT code (98 atoms): 2,642 s on 32 vCPUs (Intel Xeon)."]}